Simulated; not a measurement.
{"formula": "Y3Ni2Zn4", "space_group": "C2/m", "property": "electric field gradients and quadrupole couplings", "method": {"name": "r²SCAN", "program": "our DFT code", "known_error": "In our tests on 74 crystals, 83 quadrupole couplings of various elements lay typically 10% from the measured ones, and within 25% four times in five, though small ones can be far off."}, "notes": ["The gradients are for atoms at rest. Vzz is the tensor's principal value of largest size. A coupling is the size of eQVzz/h, for the isotope's tabulated quadrupole moment Q (Stone, IAEA, INDC(NDS)-0833, 2021). A site's number counts its element's sites in the structure's order.", "The gradient at Ni is less sure than the known error says. In our repeats of gradients over 0.3 × 10²¹ V/m² that passed our other checks, our DFT code's and VASP's sizes differed by over a quarter at 17 of 48 sites of Ni and 12 of 44 of Ir, against 4% of all others."], "caution": "Some of these results are doubtful; see the notes after them.", "structure": {"cell": {"a": 10.491, "b": 4.239, "c": 8.2, "beta": 111.5}, "sites": [["Y", "2a", 0, 0, 0], ["Y", "4i", 0.3223, 0, 0.3485], ["Ni", "4i", 0.3982, 0, 0.7309], ["Zn", "4i", 0.0426, 0, 0.3746], ["Zn", "4i", 0.2823, 0, 0.9428]], "relaxed_in": "r²SCAN", "starting_structure": "a calculated one from the Alexandria database"}, "values": {"sites": {"Y1": {"Vzz_1e21_V_per_m2": -4.53, "asymmetry": 0.7}, "Y2": {"Vzz_1e21_V_per_m2": -4.6, "asymmetry": 0.13}, "Ni": {"Vzz_1e21_V_per_m2": 5.66, "asymmetry": 0.3, "isotope": "61Ni", "quadrupole_coupling_size_MHz": 22.2, "highest_NQR_line_MHz": 11.3}, "Zn1": {"Vzz_1e21_V_per_m2": 8.71, "asymmetry": 0.28, "Vzz_axis": "at 89° to its shortest bond (to Ni)", "isotope": "67Zn", "quadrupole_coupling_size_MHz": 25.7, "highest_NQR_line_MHz": 7.59}, "Zn2": {"Vzz_1e21_V_per_m2": 8.47, "asymmetry": 0.31, "Vzz_axis": "at 89° to its shortest bond (to Ni)", "isotope": "67Zn", "quadrupole_coupling_size_MHz": 25.0, "highest_NQR_line_MHz": 7.35}}}, "ground_state": {"method": "r²SCAN", "program": "our DFT code", "energy_above_hull_meV_per_atom": 45, "magnetic_order": "none"}, "notes_on_the_results": {"notes": ["At Y1, Y2 and Ni, a coarser mesh of k-points may change the gradient by up to a quarter, or by 0.04 × 10²¹ V/m² where it is small."]}, "run_times": {"this_property": ["Our DFT code, r²SCAN single point with electric field gradients, 2 runs (9 atoms): 26 s (1,152 k-points) and 46 s (2,800 k-points) on 16 vCPUs (AMD EPYC)."]}}